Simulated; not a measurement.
{"formula": "Cu2MnHfS4", "space_group": "I-42m", "property": "dielectric response", "method": {"name": "r²SCAN finite displacements for the vibrations and the Born charges, by forces and Berry phases, and PBEsol+U (U = 3.9 eV on Mn) perturbation theory for the electronic permittivity, at 0 K, in its magnetic order and averaged over that order's domains", "program": "dft", "known_error": "In our tests on magnetic insulators, nearly all with a U, PBEsol's electronic permittivity on its own structures was typically 17% above the measured one (17 crystals, whose mean errors ran from 5 to 40%), and in CrN, where it stood in as it does here, both permittivities were about 35% above those of one measured film."}, "notes": ["The indices and the reflectance, at normal incidence, hold well below the gap and above the vibrations, and the polarisability is by Clausius and Mossotti's relation. A single permittivity is a mean over directions, and the single index and the reflectance follow from the mean electronic permittivity. The principal indices are listed lowest first, and the birefringence is their spread.", "Tensors have x along a and y in the plane of a and b, and a Born tensor is that of the atom at its site's listed position, with a row for each direction of the field.", "The listed frequencies are harmonic, at Γ and transverse, with each degenerate set given once. Stability away from Γ wasn't calculated.", "The static permittivity is for a cell that keeps its shape, so it leaves out any part from a piezoelectric strain.", "The values leave out spin–orbit coupling.", "The remaining notes are on the crystal's structure and ground state.", "r²SCAN can choose the wrong magnetic order, or give one to a crystal that really has none."], "caution": "Some of these results are doubtful; see the notes after them.", "values": {"static_permittivity": 10.6, "electronic_permittivity": 8.32, "ionic_permittivity": 2.27, "refractive_index": 2.88, "principal_refractive_indices": [2.846, 2.846, 2.961], "birefringence": 0.115, "reflectance_below_the_gap": 0.235, "electronic_polarisability_Å3_per_formula_unit": 27.3, "static_permittivity_tensor": [[10.6, 0, 0], [0, 10.6, 0], [0, 0, 10.7]], "electronic_permittivity_tensor": [[8.1, 0, 0], [0, 8.1, 0], [0, 0, 8.77]], "born_charges_e": [{"site": "Cu", "mean": 0.64, "tensor": [[0.64, 0.09, 0], [-0.09, 0.64, 0], [0, 0, 0.63]]}, {"site": "Mn", "mean": 2.08, "tensor": [[2.22, 0, 0], [0, 2.22, 0], [0, 0, 1.78]]}, {"site": "Hf", "mean": 3.68, "tensor": [[3.59, 0, 0], [0, 3.59, 0], [0, 0, 3.86]]}, {"site": "S", "mean": -1.76, "tensor": [[-1.77, -0.82, 0.37], [-0.82, -1.77, 0.37], [0.45, 0.45, -1.73]]}], "infrared_active_frequencies_cm-1": [64, 83, 85, 136, 156, 241, 281, 290, 346, 351], "permittivity_that_each_adds": [0.1, 0.0, 0.07, 0.02, 0.03, 0.46, 0.36, 0.29, 0.69, 0.24], "other_optical_frequencies_cm-1": [54, 270, 275, 283, 370], "highest_polar_longitudinal_frequency_cm-1": 371}, "structure": {"cell": {"a": 5.499, "c": 10.683}, "sites": [["Cu", "4d", 0, 0.5, 0.25], ["Mn", "2a", 0, 0, 0], ["Hf", "2b", 0, 0, 0.5], ["S", "8i", 0.2499, 0.2499, 0.1326]], "relaxed_in": "r²SCAN", "starting_structure": "a calculated one from the Alexandria database"}, "ground_state": {"method": "r²SCAN", "program": "dft", "energy_above_hull_meV_per_atom": 62, "magnetic_order": "antiferromagnetic"}, "notes_on_the_results": {"notes": ["Those differ slightly, which adds to the error of any difference between the runs, and can by itself fail a check.", "Perturbation theory here doesn't take r²SCAN with spin, so the electronic permittivity is PBEsol+U's, on the same structure. HSE06 gave no electronic permittivity. The response to a field didn't converge with the k-points of our usual mesh, and no finer one was run. So PBEsol stood in for HSE06, with a U of 3.9 eV on Mn. In our tests PBEsol+U's value was 8 to 34% above HSE06's in seven magnets, and 81% in one with a narrow gap, so it doesn't compare well with another crystal's in HSE06.", "Of the 2.27 that the ions add to the mean permittivity, 0.69 comes from the vibration at 346 cm⁻¹ (kinetic energy 84% S and 16% Hf), 0.46 from that at 241 cm⁻¹ (74% S and 23% Cu) and 0.36 from that at 281 cm⁻¹ (63% S and 33% Mn). The lowest vibration that adds 0.1 or more is at 64 cm⁻¹ (50% Cu, 24% Hf and 18% S), and adds 0.10. The polar vibrations' mean frequency, weighted by what each adds and taken over inverse squares, is 194 cm⁻¹.", "The lowest optical vibration's kinetic energy is 89% Cu and 11% S, and the highest one's 100% S.", "For comparison, the crystal was relaxed again and calculated wholly in PBEsol, with a U of 3.9 eV on Mn. Its volume there is 1.5% smaller. Its gap on the k-mesh is then 1.43 eV. That gives a mean electronic permittivity of 8.44 and a static one of 10.7, with the lowest vibration at 47 cm⁻¹. That relaxation, and any run in PBEsol with phonons or Berry phases, count in this record's times, but not in its values.", "A separate calculation in HSE06, on the structure that is given, and free to go on to a finer k-mesh, gave a mean electronic permittivity of 6.41.", "The remaining notes are on the crystal's structure and ground state.", "Without a U, the gap in r²SCAN of a compound with moments on an open d shell can be several times too narrow."]}, "run_times": {"this_property": ["r²SCAN finite-difference Γ-point phonons with their ground state (16 atoms, 48 k-points, spin-polarised): 7.1 min on 16 vCPUs (Intel Xeon).", "r²SCAN single point with Berry-phase polarisation, 18 runs (16 atoms, 100 k-points, spin-polarised): 11 to 62 s each on 16 vCPUs, summing to 11 min.", "HSE06 single point (16 atoms, 16 k-points, spin-polarised): 51 s on 16 vCPUs (Intel Xeon).", "HSE06 DFPT permittivity and Born charges with their ground state (16 atoms, 16 k-points, spin-polarised): 18 min on 32 vCPUs (Intel Xeon).", "PBEsol+U single point, 3 runs (16 atoms, spin-polarised): from 12 s (36 k-points) to 57 s (128 k-points) on 4 vCPUs, summing to 95 s.", "PBEsol+U single point with band energies, 2 runs (16 atoms, 128 k-points, bands at 53 k-points, spin-polarised): 27 to 43 s each on 16 vCPUs (Intel Xeon).", "PBEsol+U single point with band energies, 2 runs (16 atoms, 128 k-points, spin-polarised): 53 s (bands at 4 k-points) and 93 s (bands at 8 k-points) on 4 vCPUs (Intel Xeon).", "PBEsol+U DFPT permittivity and Born charges with their ground state (16 atoms, 16 k-points, spin-polarised): 1.7 min on 16 vCPUs (Intel Xeon).", "PBEsol+U DFPT permittivity and Born charges with their ground state (16 atoms, 72 k-points, further k-points of its own for the field's response, spin-polarised): 47 s on 16 vCPUs (AMD EPYC).", "PBEsol+U relaxation (16 atoms, 36 k-points, spin-polarised, 6 steps): 12 s on 16 vCPUs (AMD EPYC).", "PBEsol+U DFPT Γ-point phonons, permittivity and Born charges with their ground state (16 atoms, 72 k-points, further k-points of its own for the field's response, spin-polarised): 3.2 min on 16 vCPUs (Intel Xeon).", "Together these used 17 vCPU-hours."]}}